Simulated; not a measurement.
{"formula": "TbAgSn", "space_group": "P6_3mc", "property": "phonon-limited electrical resistivity", "method": {"name": "Harmonic phonons and their coupling to the electrons by linear response in r²SCAN, without spin–orbit coupling, and then the Boltzmann equation, whose result our own script scales to the converged plasma energy", "program": "our DFT code", "known_error": "In our tests it gave 0.35 to 1.6 times the measured resistivities of 37 compounds, and typically 0.85 times, but no crystal in those tests has 4f moments."}, "notes": ["The mesh of phonons stands for a supercell 14 Å wide. The electrons' smearing of 0.4 eV, with which the phonons were calculated, can hide a weak charge-density wave. For the sums over the Fermi surface, the phonons and their coupling were interpolated onto a much denser mesh.", "The resistivity that is given without an axis is the inverse of the conductivity's mean over directions, the mean free path is a mean too, and the plasma energy a root mean square.", "The 4f moments of Tb, which would scatter the carriers too, are left out.", "In our tests on 20 superconductors, λ in r²SCAN was typically 1.5 times the value inferred from experiment.", "The remaining notes are on the crystal's structure and ground state.", "Tb is calculated as trivalent, with its 4f electrons held in the core, so their moment and levels are left out. Its PAW file is pslibrary's, regenerated with an added f projector that was set by agreement with VASP.", "The ground state's values with spin–orbit coupling are our DFT code's without it, plus the changes that VASP finds in r²SCAN, since our DFT code can't add it with our PAW files that hold 4f electrons in the core."], "caution": "Some of these results are doubtful; see the notes after them.", "values": {"resistivity_300K_microohm_cm": 32, "resistivity_by_axis_300K_microohm_cm": {"a": 25, "c": 72}, "resistivity_rise_300K_percent_per_K": 0.35, "resistivity_77K_microohm_cm": 6.3, "resistivity_of_8nm_wire_along_best_of_three_axes_300K_microohm_cm": 87, "current_weighted_mean_free_path_300K_nm": 29, "drude_lifetime_300K_fs": 44, "electronic_thermal_conductivity_by_wiedemann_franz_300K_W_per_m_K": 23, "plasma_energy_eV": 1.9, "plasma_energy_by_axis_eV": {"a": 2.1, "c": 1.3}, "root_mean_square_fermi_speed_1e6_m_per_s": 0.51, "states_of_both_spins_at_fermi_level_per_eV_per_atom": 0.12, "electron_phonon_coupling_lambda": 0.08, "transport_electron_phonon_coupling": 0.1, "phonon_energy_below_which_half_of_the_transport_coupling_lies_meV": 11, "phonon_energy_below_which_half_of_the_resistivity_at_77K_lies_meV": 10}, "structure": {"cell": {"a": 4.707, "c": 7.444}, "sites": [["Tb", "2a", 0, 0, 0], ["Ag", "2b", "1/3", "2/3", 0.1846], ["Sn", "2b", "1/3", "2/3", 0.78]], "relaxed_in": "r²SCAN", "starting_structure": "a calculated one from the Materials Project"}, "ground_state": {"method": "r²SCAN", "program": "our DFT code", "energy_above_hull_meV_per_atom": 0, "magnetic_order_without_4f_moments": "none"}, "notes_on_the_results": {"notes": ["In μΩ cm, the resistivity is 1207 times the transport coupling, λ_tr, over the square of the plasma energy in eV, times 0.98 for how fully 300 K excites the phonons, and times 0.98 for the rest: the current favours the states that scatter least, and the bands change within kT of the Fermi level. The rise with temperature and the value at 77 K are by Ziman's formula, which at 77 K lay 10 to 80% above the full Boltzmann equation in our tests.", "The wire is a square one along a, the best of three directions at right angles, whose walls scatter every electron diffusely. Wires in other directions may differ: in our two tests on cubic metals, they gave up to 7% more in NiAl, and about twice as much in ReO₃.", "The mean free path isn't scaled to the converged plasma energy, and its convergence with the mesh for the Fermi surface wasn't checked. With an eighth of the points on the mesh for the Fermi surface, the resistivity comes out 7% lower, and changes by up to 8% along single directions, and the wire's differs by 1%. That is usually mostly the coarser mesh's own error, and no error bar. The full mesh's density of states is within 3% of the converged one. The phonons' own mesh wasn't refined. At q = (0.5, 0, 0) and q = (0.5, 0, 0.5) in the reciprocal axes of the cell that is given, where a distortion would double the primitive cell, the phonons are merely interpolated, so an instability there could be missed."]}, "run_times": {"this_property": ["Our DFT code, r²SCAN single point, 2 runs (6 atoms): 4 s (75 k-points) and 15 s (847 k-points) on 4 vCPUs (Intel Xeon).", "Our DFT code, r²SCAN relaxation (6 atoms, 320 k-points, 2 steps): 13 s on 4 vCPUs (Intel Xeon).", "Our DFT code, r²SCAN DFPT electron–phonon coupling with its ground state, Boltzmann resistivity and Eliashberg equations (6 atoms, 144 k-points, 18-point q-mesh, 3,888-point fine k- and q-mesh): 18 min on 16 vCPUs (Intel Xeon).", "Together these used 4.9 vCPU-hours."]}}